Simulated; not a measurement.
{"formula": "Dy4Bi2S9", "space_group": "Pnma", "property": "electric field gradients and quadrupole couplings", "method": {"name": "r²SCAN", "program": "our DFT code", "known_error": "In our tests on 74 crystals, 83 quadrupole couplings of various elements lay typically 10% from the measured ones, and within 25% four times in five, though small ones can be far off."}, "notes": ["The gradients are for atoms at rest. Vzz is the tensor's principal value of largest size. A coupling is the size of eQVzz/h, for the isotope's tabulated quadrupole moment Q (Stone, IAEA, INDC(NDS)-0833, 2021, and for Bi arXiv:2503.19488). A site's number counts its element's sites in the structure's order. The gradients are calculated with harder PAW data than usual, which can change the gradients at elements other than Bi by about a tenth.", "Spin–orbit coupling is left out, which can move the gradients at and beside Bi. In our tests it moved some heavy elements' by next to nothing, and Bi's in Bi₂Se₃ by over half.", "Any hyperfine field from the 4f moments of Dy is left out.", "The remaining notes are on the crystal's structure and ground state.", "Dy is calculated as trivalent, with its 4f electrons held in the core, so their moment and levels are left out. Its PAW file is pslibrary's, regenerated with an added f projector that was set by agreement with VASP.", "The ground state's values with spin–orbit coupling are our DFT code's without it, plus the changes that VASP finds in r²SCAN, since our DFT code can't add it with our PAW files that hold 4f electrons in the core."], "caution": "Some of these results are doubtful; see the notes after them.", "values": {"sites": {"Dy1": {"Vzz_1e21_V_per_m2": null}, "Dy2": {"Vzz_1e21_V_per_m2": null}, "Dy3": {"Vzz_1e21_V_per_m2": null}, "Dy4": {"Vzz_1e21_V_per_m2": null}, "Bi1": {"Vzz_1e21_V_per_m2": -7.51, "asymmetry": 0.79, "Vzz_axis": "at 51° to its shortest bond (to S)", "isotope": "209Bi", "quadrupole_coupling_size_MHz": 76.6, "highest_NQR_line_MHz": 12.1}, "Bi2": {"Vzz_1e21_V_per_m2": -6.36, "asymmetry": 0.76, "Vzz_axis": "towards a neighbouring S", "isotope": "209Bi", "quadrupole_coupling_size_MHz": 64.9, "highest_NQR_line_MHz": 10.3}, "S1": {"Vzz_1e21_V_per_m2": -5.86, "asymmetry": 0.64, "isotope": "33S", "quadrupole_coupling_size_MHz": 9.83, "highest_NQR_line_MHz": 5.24}, "S2": {"Vzz_1e21_V_per_m2": -2.6, "asymmetry": 0.48, "isotope": "33S", "quadrupole_coupling_size_MHz": 4.36, "highest_NQR_line_MHz": 2.26}, "S3": {"Vzz_1e21_V_per_m2": 2.93, "asymmetry": 0.61, "isotope": "33S", "quadrupole_coupling_size_MHz": 4.92, "highest_NQR_line_MHz": 2.61}, "S4": {"Vzz_1e21_V_per_m2": -3.87, "asymmetry": 0.11, "isotope": "33S", "quadrupole_coupling_size_MHz": 6.49, "highest_NQR_line_MHz": 3.25}, "S5": {"Vzz_1e21_V_per_m2": -2.68, "asymmetry": 0.17, "isotope": "33S", "quadrupole_coupling_size_MHz": 4.5, "highest_NQR_line_MHz": 2.26}, "S6": {"Vzz_1e21_V_per_m2": 2.12, "asymmetry": 0.48, "isotope": "33S", "quadrupole_coupling_size_MHz": 3.56, "highest_NQR_line_MHz": 1.85}, "S7": {"Vzz_1e21_V_per_m2": -9.66, "asymmetry": 0.32, "isotope": "33S", "quadrupole_coupling_size_MHz": 16.2, "highest_NQR_line_MHz": 8.24}, "S8": {"Vzz_1e21_V_per_m2": -2.4, "asymmetry": 0.5, "isotope": "33S", "quadrupole_coupling_size_MHz": 4.04, "highest_NQR_line_MHz": 2.1}, "S9": {"Vzz_1e21_V_per_m2": 2.63, "asymmetry": 0.83, "isotope": "33S", "quadrupole_coupling_size_MHz": 4.41, "highest_NQR_line_MHz": 2.44}}}, "structure": {"cell": {"a": 28.126, "b": 3.813, "c": 12.531}, "sites": [["Dy", "4c", 0.059, 0.25, 0.2416], ["Dy", "4c", 0.1884, 0.25, 0.1166], ["Dy", "4c", 0.303, 0.25, 0.9343], ["Dy", "4c", 0.3188, 0.25, 0.264], ["Bi", "4c", 0.0654, 0.25, 0.5688], ["Bi", "4c", 0.4337, 0.25, 0.4382], ["S", "4c", 0.139, 0.25, 0.9015], ["S", "4c", 0.1482, 0.25, 0.3283], ["S", "4c", 0.163, 0.25, 0.5948], ["S", "4c", 0.2561, 0.25, 0.7394], ["S", "4c", 0.2701, 0.25, 0.4703], ["S", "4c", 0.3836, 0.25, 0.6283], ["S", "4c", 0.4255, 0.25, 0.2119], ["S", "4c", 0.4639, 0.25, 0.8909], ["S", "4c", 0.4942, 0.25, 0.6206]], "relaxed_in": "r²SCAN", "starting_structure": "a calculated one from the Materials Project"}, "ground_state": {"method": "r²SCAN", "program": "our DFT code", "energy_above_hull_meV_per_atom": 49, "magnetic_order_without_4f_moments": "none"}, "notes_on_the_results": {"notes": ["In 10²¹ V/m², Vzz comes out as +6.63 (asymmetry 0.80) at Dy1, +5.92 (asymmetry 0.06) at Dy2, +8.66 (asymmetry 0.83) at Dy3 and +3.48 (asymmetry 0.76) at Dy4. That isn't given as a value, since the 4f electrons are frozen as a round shell, which leaves out their own gradient.", "By Löwdin's projections, Bi1's p orbital along the axis of Vzz holds 0.74 electrons, and the two across it 0.72 each on average; Bi2's p orbital along the axis of Vzz holds 0.71 electrons, and the two across it 0.71 each on average. These counts move charge from anions to cations, so they compare only between sites with like neighbours, and to about 0.03 electron. In our tests an imbalance of under 0.2 electron followed the gradient poorly.", "Where the asymmetry is near 1, Vzz's sign and axis say little.", "The remaining notes are on the crystal's structure and ground state.", "The crystal's relaxation moved far from the starting structure.", "Spin–orbit coupling narrows the gap in r²SCAN little, if at all. In our tests on such compounds of Pb, Bi or Po, that gap was typically 20 to 30% narrower than HSE06's, which may itself be too wide."]}, "run_times": {"this_property": ["Our DFT code, r²SCAN single point with electric field gradients (60 atoms, 28 k-points, 800 eV cutoff): 84 s on 16 vCPUs (AMD EPYC).", "Our DFT code, r²SCAN single point (60 atoms, 28 k-points): 60 s on 16 vCPUs (AMD EPYC).", "Together these used 38 vCPU-minutes."]}}